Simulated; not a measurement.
{"formula": "Ti3Cu2Ga4", "space_group": "C2/m", "property": "optical response and colour of a metal", "method": {"name": "r²SCAN", "program": "dft", "known_error": "In our tests on 21 metals, its reflectance near 633 nm missed the measured one by 4 percentage points in the median, but by 19 to 28 in copper, TiN and AuAl₂, and in an earlier test by 38 in VN."}, "notes": ["The spectrum is that of independent particles, without local fields or spin–orbit coupling. The free electrons' damping isn't calculated, but taken as 0.1 eV. The transitions between bands are smeared by 0.1 eV, and their lifetimes, which would smooth peaks and dips, are left out.", "A reflectance is a flat surface's at normal incidence, and the colour is that of its mirror reflection in daylight. They and ε are means over polarisations. The film is free-standing and has that mean ε, and the sunlight is AM1.5G. The sphere is far smaller than the wavelength, and a value for a range is a mean over photon energy. The dip is the lowest clear local minimum from 390 to 750 nm, and its place is only rough.", "r²SCAN puts the filled d bands of Cu too high, so any transitions from them begin too low, in a true metal by some tenths of an eV.", "The lowest plasmon is taken as the first energy at which ε₁ rises through zero with an ε₂ under 2, or under 5 if that zero is sharp. The strongest peak of energy loss can lie far higher. Over 8 eV ε₁ often grazes zero, so the plasmon can be many eV wide, and another zero could have counted. Its energy hasn't been tested against measurement."], "values": {"unscreened_plasma_energy_of_free_electrons_eV": 3.14, "least_unscreened_plasma_energy_over_polarisations_eV": 2.24, "polarisation_of_plasmon_and_onset": "in the direction in which the crystal conducts best", "lowest_plasmon_eV": 15.65, "interband_onset_eV": null, "reflectance_percent": {"450 nm": 40, "550 nm": 42, "633 nm": 48, "650 nm": 49}, "permittivity_at_633_nm": {"ε1": 2.1, "ε2": 16}, "dip_in_reflectance": {"wavelength_nm": 480, "reflectance_percent": 39}, "interband_ε2": {"0.5 eV": 37, "0.75 eV": 32, "1 eV": 35, "1.25 eV": 28, "1.5 eV": 23, "2 eV": 15, "3 eV": 13, "5 eV": 18}, "colour_CIELAB": {"L*": 71, "a*": 4, "b*": 3, "C*": 5}, "sunlight_absorbed_by_an_opaque_piece_percent": 49, "daylight_through_a_10_nm_film_percent": 33, "width_of_hyperbolic_range_eV": 0.0, "absorption_of_a_small_sphere_in_water_um2_per_um3": {"400 to 700 nm": 13, "700 to 1350 nm": 5.4}, "mean_interband_ε2_from_800_to_2500_nm": 31}, "structure": {"cell": {"a": 9.299, "b": 4.17, "c": 7.785, "beta": 119.12}, "sites": [["Ti", "2a", 0, 0, 0], ["Ti", "4i", 0.3366, 0, 0.3305], ["Cu", "4i", 0.3885, 0, 0.7194], ["Ga", "4i", 0.0685, 0, 0.396], ["Ga", "4i", 0.2897, 0, 0.9478]], "relaxed_in": "r²SCAN", "starting_structure": "a calculated one from the Alexandria database"}, "ground_state": {"method": "r²SCAN", "program": "dft", "energy_above_hull_meV_per_atom": 7, "magnetic_order": "none"}, "notes_on_the_results": {"notes": ["The free electrons' plasma energy is 3.14 eV (4.3 at 52° from a, 2.4 along b and 2.2 at 23° from c). The plasmon is given for light polarised in the direction in which the crystal conducts best. That polarisation's ε₁ first rises through zero at 1.99 eV, but with an ε₂ of 14 that is too damped to count as a plasmon. The lowest zero that is sharp, or has little loss, is the plasmon at 15.65 eV.", "Up to 8 eV, the mean ε₂ of the transitions between bands has a local peak of 19 at 4.8 eV. For light polarised in the direction in which the crystal conducts best, the ε₂ of the transitions between bands is already over 1 at 0.3 eV, the lowest energy that is looked at, so no onset is given. A clear window, in which it stays under 1 just above the plasmon, is looked for only where the plasmon lies under 5 eV.", "At 633 nm, by axis, ε is −0.30 + 15i at 46° from a, 2.7 + 16i along b and 3.9 + 16i at 17° from c. Depending on the polarisation, the reflectance runs from 46 to 49%, a contrast of 3 points.", "The absorption of a small sphere of it in water has no strong, clear peak between 0.5 and 5 eV, but rises to 31 μm² per μm³ by 5 eV. The sphere's plasmon needs ε₁ near −3.5 and a small ε₂.", "From 0.32 eV to 1.99 eV, ε₁ is negative for one polarisation and positive for another, and that is the widest of several such stretches. But to count as hyperbolic it has to be larger in size than ε₂ in both, and no such range is 0.05 eV wide. Within that stretch it comes nearest at 0.65 eV, where ε is −24 + 41i at 48° from a and 21 + 36i at 18° from c."]}, "run_times": {"this_property": ["r²SCAN single point with independent-particle optics (9 atoms, 480 k-points, 240-point k-mesh for the optics, 120 bands, k·p interpolation between the k-points): 2.4 min on 4 vCPUs (AMD EPYC)."]}}